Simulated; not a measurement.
{"formula": "CaRh2SiP", "space_group": "I4mm", "property": "plasma frequency and Fermi velocity", "method": {"name": "r²SCAN", "program": "The DFT code and BoltzTraP2 26.3.1", "known_error": "In our tests on 28 metals, its plasma frequencies missed the measured ones by 13% in the median and were mostly too high, most of all in the magnets Fe and FeSn, at 1.7 and 2.6 times the measured."}, "notes": ["BoltzTraP2 interpolated the bands from 556 irreducible k-points. The sums over the Fermi surface are at 300 K, without spin–orbit coupling. The plasma frequency is Drude's, unscreened. All electrons are taken to have one mean free path λ, which isn't calculated. Correlations that make electrons heavier are left out."], "structure": {"cell": {"a": 4.029, "c": 9.894}, "sites": [["Ca", "2a", 0, 0, 0], ["Rh", "4b", 0, 0.5, 0.2465], ["Si", "2a", 0, 0, 0.375], ["P", "2a", 0, 0, 0.6186]], "relaxed_in": "r²SCAN", "starting_structure": "a calculated one from the Open Quantum Materials Database"}, "values": {"plasma_frequency_eV": 3.69, "rms_fermi_velocity_1e5_m_per_s": 3.94, "resistivity_times_mean_free_path_1e-16_ohm_m2": 15.7, "lowest_plasma_frequency_eV": 3.6, "highest_plasma_frequency_eV": 3.87, "resistivity_times_mean_free_path_along_best_axis_1e-16_ohm_m2": 15.5, "resistivity_times_mean_free_path_along_worst_axis_1e-16_ohm_m2": 16.1}, "ground_state": {"method": "r²SCAN", "program": "dft", "energy_above_hull_meV_per_atom": 0, "magnetic_order": "none"}, "notes_on_the_results": {"notes": ["The plasma frequency is 3.60 eV in the ab plane and 3.87 along c, with a root mean square of 3.69. On their own k-mesh, these sums have 0.54 states per eV and atom at the Fermi level.", "The resistivity times λ is 15.5 × 10⁻¹⁶ Ω m² in the ab plane and 16.1 along c, with a harmonic mean of 15.7."]}, "run_times": {"this_property": ["r²SCAN single point with band energies, 4 runs (5 atoms, 576 k-points): from 13 s (bands at 89 k-points) to 24 s (bands at 320 k-points) on 4 vCPUs (AMD EPYC), summing to 83 s.", "r²SCAN single point with band energies (5 atoms, 576 k-points, bands at 556 k-points): 8 s on 16 vCPUs (AMD EPYC).", "BoltzTraP2, band interpolation and Boltzmann transport, 3 runs (5 atoms, 3 bands): from 6 s (89 irreducible k-points) to 8 s (556 irreducible k-points) on 4 vCPUs (AMD EPYC), summing to 21 s.", "Together these used 9.1 vCPU-minutes."]}}